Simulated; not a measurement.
{"material": "amorphous Zn₄₈Mg₃₀In₁₂Ga₁₀ oxide", "nominal_atomic_percent": {"Ga": 4.74, "In": 5.69, "Mg": 14.22, "O": 52.61, "Zn": 22.75}, "how_its_cells_were_made": "The learned potential PET-MAD-S 1.6 cooled 6 melts of about 98 atoms (starting temperature 2500 to 2900 K) at 54 to 520 K/ps, with its pressure corrected to DFT's, to 45% of their starting temperature, and then to 300 K in a few ps. VASP, in r²SCAN+rVV10 without spin, then relaxed each glass's atoms and volume at 0 K. Springs kept the hot anions from pairing. So fast a quench leaves more disorder than a real glass has, and the composition may really crystallise or unmix.", "cell": "Number 1 of 6. One cell's values scatter about the glass's.", "atoms_in_the_cell": {"Ga": 5, "In": 5, "Mg": 14, "O": 51, "Zn": 22}, "structure": {"method": "A learned potential's quench, last relaxed in r²SCAN+rVV10 by our DFT code.", "cubic_cell_side_angstrom": 10.589, "positions_angstrom": {"Ga": [[9.8, 4.42, 6.86], [4.64, 3.07, 6.73], [1.86, 4.21, 4.94], [2.29, 6.53, 10.44], [8.73, 0.12, 4.78]], "In": [[4.82, 5.62, 4.4], [10.05, 7.14, 8.65], [4.45, 2.9, 2.27], [5.17, 8.09, 6.4], [1.41, 0.73, 4.11]], "Mg": [[5.07, 7.89, 1.52], [1.49, 3.43, 1.87], [6.44, 2.72, 9.66], [0.6, 9.45, 10.53], [1.85, 4.49, 7.87], [5.76, 0.47, 5.1], [0.38, 9.96, 7.35], [1.02, 1.56, 10.03], [6.73, 3.04, 4.15], [10.4, 4.68, 10.47], [7.3, 5.41, 6.29], [7.95, 7.43, 4.3], [2.3, 6.19, 2.72], [8.75, 2.34, 1.17]], "O": [[3.07, 4.67, 3.7], [10.01, 0.95, 3.75], [4.02, 7.13, 3.05], [2.0, 2.7, 8.82], [2.79, 3.32, 6.31], [8.86, 7.03, 6.24], [3.61, 8.94, 7.82], [7.59, 1.51, 5.3], [4.97, 3.65, 8.5], [5.79, 4.48, 2.88], [4.67, 9.81, 1.92], [7.9, 0.58, 0.72], [8.01, 9.33, 3.78], [10.2, 2.6, 6.56], [0.92, 5.22, 6.15], [6.95, 8.12, 1.01], [1.65, 0.4, 6.17], [3.74, 7.58, 0.18], [7.63, 3.83, 0.17], [10.54, 0.16, 9.14], [5.58, 9.76, 9.64], [0.03, 5.02, 8.5], [1.88, 9.57, 3.08], [9.43, 10.1, 6.3], [4.83, 1.24, 6.82], [7.45, 1.38, 8.6], [3.17, 3.79, 0.92], [2.85, 5.8, 8.82], [8.47, 6.25, 2.76], [1.25, 5.61, 1.1], [5.78, 4.07, 5.7], [6.4, 6.53, 8.48], [5.32, 1.75, 3.7], [8.07, 4.17, 7.68], [0.77, 8.04, 7.14], [8.86, 4.57, 5.19], [9.89, 8.9, 1.34], [4.35, 9.62, 5.13], [0.66, 6.86, 3.77], [8.27, 3.13, 2.86], [1.09, 7.78, 9.79], [6.56, 9.59, 6.62], [3.94, 6.39, 6.43], [6.36, 6.82, 5.16], [5.11, 1.97, 0.33], [9.07, 6.14, 10.25], [2.24, 10.57, 10.54], [0.02, 2.83, 0.6], [8.54, 8.69, 8.92], [0.57, 3.76, 3.66], [2.43, 1.78, 2.67]], "Zn": [[3.65, 2.95, 9.88], [0.17, 7.04, 5.63], [7.65, 5.18, 9.31], [6.73, 8.14, 9.61], [8.08, 9.67, 1.9], [3.63, 9.29, 9.77], [4.72, 5.64, 8.3], [2.51, 7.34, 7.52], [5.87, 0.23, 0.73], [8.73, 7.27, 1.12], [3.04, 0.21, 1.66], [8.23, 8.75, 6.97], [9.88, 5.28, 3.61], [3.7, 8.97, 3.52], [5.99, 0.19, 8.07], [8.28, 2.14, 7.06], [7.44, 4.7, 1.95], [1.38, 2.03, 7.13], [9.51, 2.79, 4.35], [8.62, 0.05, 9.49], [3.43, 10.46, 6.64], [0.35, 8.45, 2.8]]}}, "density": {"method": "The volume that VASP's r²SCAN+rVV10 gave after the learned potential's quench.", "known_error": "It was 4% from the measured density (root mean square) in 45 oxide glasses and dense films.", "g_per_cm3": 4.92}, "thermal_conductivity": {"method": "Calculated by the harmonic theory of Allen and Feldman, in r²SCAN+rVV10 without spin, by our plane-wave PAW DFT code. That relaxed the cell's atoms again at its volume, to 0.003 eV/Å, and found its force constants by perturbation theory, at 500 eV and Γ. They were interpolated to 4×4×4 wavevectors, with the long-ranged forces of the Born charges. A mode's diffusivity sums its couplings to the others by the heat flux, and we gave that sum's delta function a Gaussian's standard deviation of 1.1 meV, which is four spacings of the lower half of the modes. The modes have Bose–Einstein statistics, and the structure is frozen at every temperature. Anharmonicity, the long free paths of sound waves, any electrons' heat and a film's interfaces are left out.", "known_error": "It usually reads low, and it failed its check on films. For about 55 bulk oxide glasses at room temperature, it gave a median 0.8 of the measured value, and 0.65 to 1.1 for eight in ten. About a quarter of those were measured as diffusivities, which we multiplied by our own heat capacities. For 19 oxide and nitride films the median was 0.8 too, but that range was 0.5 to 1.6, and it predicted the changes between one laboratory's films no better than assuming none. In–Zn and In–Ga–Zn oxides read 0.45 to 0.75, and no oxide of Hf or Zr could be checked. Other temperatures are nearly unchecked, and the cold values can be much lower still, as Si₃N₄'s was at 100 K.", "cautions": ["Some of these results are doubtful; see the notes after them."], "at_300_k_w_per_m_k": 0.805, "along_x_y_and_z_at_300_k_w_per_m_k": [0.827, 0.791, 0.798], "by_temperature_w_per_m_k": {"100 K": 0.447, "150 K": 0.592, "200 K": 0.692, "250 K": 0.759, "300 K": 0.805, "400 K": 0.861, "500 K": 0.891, "600 K": 0.908}, "notes_on_the_results": {"cautions": ["In this cell, the Bragg reflections are near or over our limit for a glass, so there may be some crystalline order."]}}, "dielectric_response": {"method": "Perturbation theory in r²SCAN+rVV10 by our DFT code, on a shifted 2×2×2 mesh, with the ions' part from the harmonic modes at Γ. One soft mode can dominate that part in a cell.", "known_error": "These weren't themselves checked against measurements. In 356 oxide cells both constants were a median 2% above those of a method in VASP, whose static constant erred by about 25% against measured oxides. That one was 1.6 to 1.8 times too high for five of nine films with much La or Zr, and only 0.4 to 0.6 of the four highest measured constants, those of Nb₂O₅, SrTa₂O₆, LaLuO₃ and a bismuth borate.", "electronic_dielectric_constant": 3.76, "static_dielectric_constant": 12.5, "mean_born_charges_e": {"Ga": 2.75, "In": 3.05, "Mg": 2.0, "O": -1.99, "Zn": 2.03}}, "notes_on_the_results": {"remarks": ["1 of the 6 melts showed Bragg peaks at first, and ended amorphous only when cooled again, faster."]}, "run_times": ["r²SCAN+rVV10 relaxation, perturbation theory with a field and Allen–Feldman sums in our DFT code (97 atoms): 599 s on 16 vCPUs (AMD EPYC)."]}